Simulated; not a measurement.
{"formula": "CuSO4", "space_group": "Pnma", "property": "phonon spectrum", "method": {"name": "harmonic phonons by finite displacements in r²SCAN", "program": "The DFT code for the forces and phonopy 4.13 for the interpolation, with our own scripts for the force constants and sums", "known_error": "In our tests of r²SCAN on magnetic insulators, mostly with a U, the highest optical frequency at Γ, without any longitudinal shift, was typically 1% from the measured one and at worst 35% (17 crystals), and the entropy, which lacks the spins' part, up to 22% too low (4)."}, "notes": ["The force constants are from frozen waves at 10 distinct wavevectors, on a superlattice that is at least 16 Å across.", "The LO–TO splitting is from Born charges and ε∞ found by perturbation theory with PBEsol+U, on the crystal as relaxed in PBEsol+U, with a U of 7 eV on Cu, so the longitudinal modes and the highest frequency are less sure than the rest.", "The optical frequencies at Γ are without the shift of the longitudinal modes.", "The sums over the modes are given whether or not the crystal survives to each temperature, and leave out anharmonicity, thermal expansion and the spins' part.", "An instability between the calculated wavevectors could be missed, as could a weak one to a uniform strain.", "The Debye temperature is that of a Debye spectrum with the same mean frequency, and can lie far from the usual one, which rests on the sound waves.", "The dispersion's lines are in the reciprocal axes of the conventional cell, and run from Γ up to the wave that doubles the primitive cell. A point with * is interpolated, which is least sure for the lowest branches, and can make a real mode imaginary. At ζ = 0 the longitudinal modes have their shift for that direction.", "Wavevectors q are in the reciprocal axes of the conventional cell.", "The remaining notes are on the crystal's structure and ground state.", "r²SCAN can choose the wrong magnetic order, or give one to a crystal that really has none."], "caution": "The crystal's structure or ground state is in some doubt; see the notes after the results.", "values": {"has_imaginary_modes": false, "highest_frequency_cm-1": 1275, "optical_frequencies_at_gamma_cm-1": [74, 80, 80, 112, 112, 124, 127, 131, 140, 145, 156, 161, 164, 181, 184, 188, 190, 191, 195, 200, 223, 224, 230, 231, 237, 257, 262, 280, 323, 337, 340, 353, 384, 449, 464, 478, 480, 484, 489, 490, 491, 553, 560, 561, 566, 582, 590, 594, 597, 668, 672, 678, 697, 880, 897, 909, 945, 1035, 1046, 1047, 1106, 1117, 1124, 1143, 1164, 1165, 1181, 1184, 1194], "highest_longitudinal_frequency_at_gamma_cm-1": 1275, "frequencies_at_zone_boundary_cm-1": {"q = (1/2, 0, 0)": [57, 57, 59, 59, 82, 82, 112, 112, 140, 140, 148, 148, 150, 150, 161, 161, 182, 182, 183, 183, 193, 193, 203, 203, 218, 218, 221, 221, 274, 274, 324, 324, 335, 335, 363, 363, 464, 464, 470, 470, 486, 486, 493, 493, 557, 557, 565, 565, 590, 590, 597, 597, 673, 673, 686, 686, 896, 896, 954, 954, 1040, 1040, 1112, 1112, 1118, 1118, 1156, 1156, 1171, 1171, 1192, 1192], "q = (0, 1/2, 0)": [67, 67, 73, 73, 95, 95, 112, 112, 113, 113, 130, 130, 144, 144, 154, 154, 164, 164, 183, 183, 205, 205, 219, 219, 220, 220, 244, 244, 286, 286, 289, 289, 345, 345, 369, 369, 470, 470, 473, 473, 476, 476, 492, 492, 557, 557, 564, 564, 588, 588, 592, 592, 685, 685, 686, 686, 889, 889, 927, 927, 1040, 1040, 1061, 1061, 1151, 1151, 1166, 1166, 1183, 1183, 1187, 1187], "q = (1/2, 0, 1/2)": [69, 69, 74, 74, 107, 107, 119, 119, 127, 127, 144, 144, 154, 154, 156, 156, 160, 160, 181, 181, 204, 204, 206, 206, 230, 230, 251, 251, 256, 256, 299, 299, 328, 328, 369, 369, 463, 463, 463, 463, 492, 492, 497, 497, 557, 557, 567, 567, 590, 590, 594, 594, 668, 668, 692, 692, 901, 901, 911, 911, 1048, 1048, 1051, 1051, 1126, 1126, 1137, 1137, 1197, 1197, 1250, 1250], "q = (0, 0, 1/2)": [70, 70, 104, 104, 107, 107, 121, 121, 132, 132, 134, 134, 161, 161, 161, 161, 180, 180, 184, 184, 195, 195, 203, 203, 209, 209, 220, 220, 270, 270, 314, 314, 327, 327, 363, 363, 465, 465, 470, 470, 486, 486, 495, 495, 562, 562, 563, 563, 590, 590, 593, 593, 675, 675, 687, 687, 896, 896, 914, 914, 1040, 1040, 1059, 1059, 1126, 1126, 1137, 1137, 1195, 1195, 1252, 1252], "q = (1/2, 1/2, 0)": [77, 77, 77, 77, 101, 101, 101, 101, 116, 116, 116, 116, 171, 171, 171, 171, 182, 182, 182, 182, 194, 194, 194, 194, 232, 232, 232, 232, 284, 284, 284, 284, 355, 355, 355, 355, 472, 472, 472, 472, 486, 486, 486, 486, 560, 560, 560, 560, 591, 591, 591, 591, 685, 685, 685, 685, 916, 916, 916, 916, 1051, 1051, 1051, 1051, 1158, 1158, 1158, 1158, 1184, 1184, 1184, 1184], "q = (0, 1/2, 1/2)": [91, 91, 98, 98, 101, 101, 107, 107, 139, 139, 148, 148, 154, 154, 154, 154, 172, 172, 178, 178, 188, 188, 190, 190, 233, 233, 240, 240, 266, 266, 286, 286, 342, 342, 362, 362, 462, 462, 480, 480, 488, 488, 491, 491, 561, 561, 562, 562, 589, 589, 592, 592, 676, 676, 685, 685, 895, 895, 912, 912, 1039, 1039, 1055, 1055, 1130, 1130, 1140, 1140, 1219, 1219, 1220, 1220], "q = (1/2, 1/2, 1/2)": [91, 91, 91, 91, 108, 108, 108, 108, 123, 123, 123, 123, 156, 156, 156, 156, 171, 171, 171, 171, 214, 214, 214, 214, 222, 222, 222, 222, 285, 285, 285, 285, 347, 347, 347, 347, 468, 468, 468, 468, 493, 493, 493, 493, 561, 561, 561, 561, 591, 591, 591, 591, 681, 681, 681, 681, 904, 904, 904, 904, 1047, 1047, 1047, 1047, 1134, 1134, 1134, 1134, 1220, 1220, 1220, 1220]}, "dispersion_cm-1": {"(ζ, 0, 0)": {"ζ = 0": [0, 0, 0, 74, 80, 81, 112, 112, 124, 127, 131, 145, 155, 156, 161, 164, 181, 184, 188, 190, 191, 195, 200, 224, 230, 231, 232, 237, 262, 263, 280, 337, 340, 342, 353, 384, 449, 464, 478, 480, 484, 489, 490, 495, 553, 561, 563, 566, 582, 590, 597, 600, 668, 672, 678, 697, 880, 909, 945, 962, 1035, 1046, 1106, 1117, 1122, 1124, 1143, 1164, 1165, 1181, 1184, 1196], "ζ = 1/4*": [29, 34, 63, 73, 75, 80, 96, 121, 125, 137, 137, 152, 154, 155, 159, 164, 180, 186, 186, 189, 190, 198, 204, 210, 216, 225, 226, 230, 267, 273, 296, 335, 338, 339, 356, 377, 454, 465, 475, 475, 484, 488, 491, 494, 554, 560, 564, 565, 585, 591, 597, 599, 670, 676, 677, 694, 885, 905, 948, 960, 1036, 1044, 1108, 1117, 1119, 1121, 1148, 1162, 1167, 1177, 1188, 1195], "ζ = 1/2": [57, 57, 59, 59, 82, 82, 112, 112, 140, 140, 148, 148, 150, 150, 161, 161, 182, 182, 183, 183, 193, 193, 203, 203, 218, 218, 221, 221, 274, 274, 324, 324, 335, 335, 363, 363, 464, 464, 470, 470, 486, 486, 493, 493, 557, 557, 565, 565, 590, 590, 597, 597, 673, 673, 686, 686, 896, 896, 954, 954, 1040, 1040, 1112, 1112, 1118, 1118, 1156, 1156, 1171, 1171, 1192, 1192]}, "(0, ζ, 0)": {"ζ = 0": [0, 0, 0, 74, 80, 86, 112, 112, 124, 127, 131, 140, 145, 155, 162, 164, 181, 184, 188, 190, 195, 200, 202, 223, 224, 231, 237, 251, 257, 262, 280, 323, 337, 340, 353, 401, 449, 464, 478, 480, 487, 489, 490, 491, 553, 560, 561, 566, 582, 590, 594, 597, 668, 672, 697, 699, 880, 897, 909, 945, 1035, 1046, 1047, 1117, 1124, 1143, 1164, 1165, 1181, 1184, 1185, 1194], "ζ = 1/4*": [37, 38, 65, 78, 80, 82, 108, 122, 127, 133, 134, 135, 136, 138, 152, 159, 172, 179, 180, 191, 192, 204, 209, 225, 226, 227, 243, 251, 258, 271, 288, 312, 337, 351, 352, 389, 459, 467, 474, 475, 483, 486, 491, 491, 555, 559, 562, 565, 584, 591, 593, 594, 673, 675, 695, 695, 883, 895, 914, 940, 1037, 1044, 1049, 1086, 1144, 1147, 1164, 1166, 1182, 1184, 1185, 1192], "ζ = 1/2": [67, 67, 73, 73, 95, 95, 112, 112, 113, 113, 130, 130, 144, 144, 154, 154, 164, 164, 183, 183, 205, 205, 219, 219, 220, 220, 244, 244, 286, 286, 289, 289, 345, 345, 369, 369, 470, 470, 473, 473, 476, 476, 492, 492, 557, 557, 564, 564, 588, 588, 592, 592, 685, 685, 686, 686, 889, 889, 927, 927, 1040, 1040, 1061, 1061, 1151, 1151, 1166, 1166, 1183, 1183, 1187, 1187]}, "(0, 0, ζ)": {"ζ = 0": [0, 0, 0, 74, 80, 80, 112, 112, 127, 128, 131, 140, 145, 161, 164, 174, 181, 188, 190, 191, 195, 195, 200, 223, 224, 230, 231, 238, 257, 262, 280, 323, 340, 353, 354, 384, 449, 464, 478, 480, 484, 489, 491, 493, 553, 560, 566, 567, 582, 590, 594, 600, 668, 672, 678, 697, 880, 897, 913, 945, 1035, 1047, 1057, 1106, 1117, 1124, 1143, 1164, 1165, 1184, 1194, 1275], "ζ = 1/4*": [45, 59, 74, 79, 84, 99, 119, 120, 125, 133, 140, 143, 150, 156, 162, 170, 177, 182, 183, 187, 195, 200, 204, 211, 219, 220, 220, 237, 255, 271, 296, 323, 324, 340, 362, 375, 457, 467, 473, 473, 486, 486, 492, 495, 557, 561, 566, 566, 584, 592, 594, 597, 667, 674, 683, 693, 887, 898, 910, 934, 1036, 1045, 1056, 1085, 1113, 1126, 1139, 1154, 1180, 1190, 1225, 1265], "ζ = 1/2": [70, 70, 104, 104, 107, 107, 121, 121, 132, 132, 134, 134, 161, 161, 161, 161, 180, 180, 184, 184, 195, 195, 203, 203, 209, 209, 220, 220, 270, 270, 314, 314, 327, 327, 363, 363, 465, 465, 470, 470, 486, 486, 495, 495, 562, 562, 563, 563, 590, 590, 593, 593, 675, 675, 687, 687, 896, 896, 914, 914, 1040, 1040, 1059, 1059, 1126, 1126, 1137, 1137, 1195, 1195, 1252, 1252]}}, "density_of_states": {"bin_width_cm-1": 100, "percent_of_modes": [7, 23, 13, 7, 11, 11, 6, 0, 2, 4, 5, 8, 3]}, "mean_frequency_cm-1": 490, "mean_frequency_by_element_cm-1": {"Cu": 188, "S": 678, "O": 518}, "debye_temperature_of_the_mean_frequency_K": 939, "widest_gap_cm-1": 181, "branch_groups": [{"branches": 36, "range_cm-1": [0, 401], "kinetic_energy_percent": {"O": 58, "Cu": 32, "S": 11}}, {"branches": 8, "range_cm-1": [449, 497], "kinetic_energy_percent": {"O": 92}}, {"branches": 4, "range_cm-1": [553, 568], "kinetic_energy_percent": {"O": 74, "S": 25}}, {"branches": 4, "range_cm-1": [582, 600], "kinetic_energy_percent": {"O": 76, "S": 23}}, {"branches": 4, "range_cm-1": [666, 699], "kinetic_energy_percent": {"O": 75, "S": 23}}, {"branches": 4, "range_cm-1": [880, 962], "kinetic_energy_percent": {"O": 72, "S": 28}}, {"branches": 12, "range_cm-1": [1035, 1275], "kinetic_energy_percent": {"O": 67, "S": 33}}], "zero_point_energy_meV_per_atom": 91.1, "vibrational_free_energy_meV_per_atom": {"50 K": 91, "100 K": 89, "200 K": 81, "298 K": 66, "600 K": -11, "1000 K": -165}, "vibrational_entropy_J_per_K_mol_atoms": {"50 K": 1.3, "100 K": 4.7, "200 K": 11.7, "298 K": 17.5, "600 K": 30.8, "1000 K": 42.4}, "isochoric_heat_capacity_J_per_K_mol_atoms": {"50 K": 2.9, "100 K": 7.3, "200 K": 12.8, "298 K": 16.3, "600 K": 21.5, "1000 K": 23.5}, "isochoric_specific_heat_at_298_K_J_per_g_K": 0.613, "mean_on_site_force_constant_N_per_m": {"Cu": 186, "S": 1180, "O": 365}, "rms_displacement_along_one_axis_at_298_K_Å": {"Cu": 0.095, "S": 0.076, "O": 0.102}, "rms_displacement_along_one_axis_at_0_K_Å": {"Cu": 0.045, "S": 0.04, "O": 0.06}, "rms_displacement_by_axis_at_298_K_Å": {"Cu": {"a": 0.092, "b": 0.088, "c": 0.104}, "S": {"a": 0.071, "b": 0.079, "c": 0.078}, "O": {"a": 0.103, "b": 0.097, "c": 0.107}}}, "measured": ["The measured heat capacity is 16.48 J/(K·mol of atoms), at 298.15 K (assessed by DeKock, Bureau of Mines Information Circular 8910, 1982).", "The measured standard entropy is 18.25 J/(K·mol of atoms), at 298 K (assessed by Robie and Hemingway, U.S. Geological Survey Bulletin 2131, 1995).", "A measured heat capacity is at constant pressure, and so tends to lie above one at constant volume. It also includes any share of the spins and of the conduction electrons.", "A measured entropy includes any share of the spins and of the conduction electrons, and what expansion adds, which a value at a fixed volume leaves out.", "Measured: heat capacity 101 J/(mol K) (273 to 293 K, mean over the temperature range).", "Measured: heat capacity 100 J/(mol K).", "Measured: highest zone-centre phonon 1195 cm⁻¹ (powder, Raman).", "Measured: standard entropy 109 J/(mol K) (298.15 K, evaluated compilation).", "Measured: standard entropy 113.4 J/(mol K) (orthorhombic, 298 K)."], "structure": {"cell": {"a": 8.386, "b": 6.665, "c": 4.877}, "sites": [["Cu", "4a", 0, 0, 0], ["S", "4c", 0.1837, 0.25, 0.4471], ["O", "4c", 0.1305, 0.25, 0.7305], ["O", "4c", 0.3661, 0.25, 0.4333], ["O", "8d", 0.1334, 0.0652, 0.3059]], "relaxed_in": "r²SCAN", "starting_structure": "a measured one from the Crystallography Open Database"}, "ground_state": {"method": "r²SCAN", "program": "dft", "energy_above_hull_meV_per_atom": 0, "magnetic_order": "antiferromagnetic"}, "notes_on_the_results": {"notes": ["The zone's boundary is listed only where a wave doubles the cell. The softest mode there has 50% of its kinetic energy on Cu, 34% on O and 16% on S, and moves the atoms mostly along b. Cu moves furthest.", "The forces are those of its calculated antiferromagnetic order at 0 K.", "The remaining notes are on the crystal's structure and ground state.", "Without a U, the gap in r²SCAN of a compound with moments on an open d shell can be several times too narrow."]}, "run_times": {"this_property": ["r²SCAN single point, 134 runs (spin-polarised): from 22 s (24 atoms, 128 k-points) to 4.6 min (96 atoms, 32 k-points) on 16 vCPUs, summing to 3.9 h.", "PBEsol+U single point, 4 runs (24 atoms, spin-polarised): from 11 s (24 k-points, light settings) to 23 s (36 k-points) on 4 vCPUs (AMD EPYC), summing to 65 s.", "PBEsol+U single point (24 atoms, 144 k-points, spin-polarised): 16 s on 16 vCPUs (AMD EPYC).", "PBEsol+U search for the lowest filling of the orbitals, 2 runs (24 atoms, 12 k-points, spin-polarised, light settings): 14 to 36 s each on 4 vCPUs (AMD EPYC).", "PBEsol+U relaxation (24 atoms, 36 k-points, spin-polarised, 7 steps): 15 s on 16 vCPUs (AMD EPYC).", "PBEsol+U single point with band energies, 3 runs (24 atoms, 144 k-points, spin-polarised): from 21 s (bands at 10 k-points) to 24 s (bands at 37 k-points) on 16 vCPUs (AMD EPYC), summing to 69 s.", "PBEsol+U DFPT permittivity and Born charges with their ground state (24 atoms, 60 k-points, 240-point k-mesh for the field's response in a reduced basis, spin-polarised): 7.5 min on 16 vCPUs (Intel Xeon).", "phonopy, phonon spectrum and thermal properties from given force constants (24 atoms): 10 s on 4 vCPUs (Intel Xeon).", "phonopy, phonon density of states from given force constants (24 atoms): 2 s on 4 vCPUs (Intel Xeon).", "phonopy, phonon dispersion from given force constants (24 atoms): 2 s on 4 vCPUs (Intel Xeon).", "Together these used 66 vCPU-hours."]}}